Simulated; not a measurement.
{"formula": "Na3Ca2MoO6", "space_group": "C2/m", "property": "magnetic ordering temperature, exchange couplings and magnons", "method": {"name": "r²SCAN+U (U = 2.7 eV on Mo) fit to collinear orders' energies, with a classical Monte Carlo", "program": "The DFT code and UppASD 6.0.2", "known_error": "On oxides and fluorides with a U it was mostly too low, and came within a quarter of the measured ordering temperature for 7 of 9 in our first test but only 1 of 11 in a second, where it gave 0.1 to 2 times the measured one, and it was far too high for a ferromagnetic iodide."}, "notes": ["The couplings are from the energies of collinear orders, with the relaxed crystal held. 10 runs were made, in cells of up to 24 atoms. The k-meshes have 30 to 32 points.", "They are fitted to E = −Σ J e·e over pairs of unit vectors, so a positive J favours parallel spins. There are 5 couplings, out to 7.4 Å, which take in those of longer bonds. They have as many terms as there are energies, so nothing tests the fit.", "The magnons are from linear spin-wave theory without anisotropy.", "The Curie–Weiss temperature is much rougher than an ordering temperature, and can have the wrong sign where couplings compete.", "A coupling's neighbours are the number of such pairs that an atom of its first site has, on average.", "With the same couplings, quantum spins S would have mean-field and Curie–Weiss temperatures (S + 1)/S times as large as these classical ones.", "With a U the couplings and magnons may still be too strong. Classical spins order too low, which can hide that in the temperature.", "The remaining notes are on the crystal's structure and ground state.", "The gap in r²SCAN+U may be too narrow, but a U on Mo or W can also open a gap in a crystal that is really a metal.", "r²SCAN+U can choose the wrong magnetic order, or give one to a crystal that really has none.", "A U can give moments to a compound with one d electron that really has none, as it does the metal SrVO₃, and VO₂, whose ions really pair."], "structure": {"cell": {"a": 5.689, "b": 9.881, "c": 5.72, "beta": 109.45}, "sites": [["Na", "2a", 0, 0, 0], ["Na", "4g", 0, 0.3333, 0], ["Ca", "4h", 0, 0.1698, 0.5], ["Mo", "2d", 0, 0.5, 0.5], ["O", "4i", 0.2864, 0, 0.7], ["O", "8j", 0.2216, 0.3519, 0.7167]], "relaxed_in": "r²SCAN+U (U = 2.7 eV on Mo)", "starting_structure": "a calculated one from the Alexandria database"}, "values": {"neel_temperature_K": 5.2, "mean_field_temperature_K": 7.8, "curie_weiss_temperature_K": -1.9, "model_keeps_the_order": true, "magnon_bandwidth_meV": 5.6, "fastest_magnon_speed_km_per_s": 2.6, "slowest_magnon_speed_km_per_s": 0.66, "mean_spins_with_what_they_induce_μB": {"Mo": 1.0}, "chief_couplings": [{"pair": "Mo–Mo", "distance_Å": 5.7, "neighbours": 4, "spins": "parallel", "J_meV": 0.19}, {"pair": "Mo–Mo", "distance_Å": 5.7, "neighbours": 2, "spins": "parallel", "J_meV": 0.0}, {"pair": "Mo–Mo", "distance_Å": 5.72, "neighbours": 2, "spins": "opposed", "J_meV": 0.02}, {"pair": "Mo–Mo", "distance_Å": 6.59, "neighbours": 2, "spins": "opposed", "J_meV": -0.6}, {"pair": "Mo–Mo", "distance_Å": 7.37, "neighbours": 4, "spins": "opposed", "J_meV": -0.02}]}, "ground_state": {"method": "r²SCAN+U", "program": "dft", "energy_above_hull_meV_per_atom": 2, "magnetic_order": "antiferromagnetic"}, "notes_on_the_results": {"notes": ["All of one atom's couplings add up to: Mo +2.03 meV. In such a sum each counts as positive where it favours this order. In the model, parallel spins lie 1.3 meV per spin above this order, with the structure held.", "In the model this order is stable against every small turn, so no spiral, canting or other order lies lower."]}, "run_times": {"this_property": ["r²SCAN+U single point, 6 runs (24 atoms, spin-polarised): from 19 s (30 k-points) to 33 s (32 k-points) on 4 vCPUs (Intel Xeon), summing to 2.5 min.", "r²SCAN+U single point, 4 runs (24 atoms, 32 k-points, spin-polarised): 10 to 11 s each on 16 vCPUs (Intel Xeon), summing to 42 s.", "UppASD, classical Heisenberg Monte Carlo temperature scan with the model's ground state and spin waves (2 spins and 14 couplings per cell, supercells of some thousands of spins): 17 s on 16 vCPUs (Intel Xeon).", "Together these used 26 vCPU-minutes."]}}